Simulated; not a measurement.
{"formula": "Rb3U2HfTe6", "space_group": "C2/m", "property": "relaxed structure and formation energy", "method": {"name": "r²SCAN+rVV10", "program": "dft", "known_error": "On compounds of Pa to Cm in our tests, with or without rVV10, it missed over 50 measured formation enthalpies by 0.07 to 0.08 eV per atom and 147 volumes by 2.2% on average. Its competing phases and elements may have used any of our builds. Put on one zero, their energies agreed within 0.13 meV per atom in nine of ten, but about one magnetic run in fifty ended in another state."}, "notes": ["A learned potential took the relaxation's first steps, and DFT finished it. No distortion of lower symmetry was looked for, except any that an order of spins or orbitals brings, so the crystal may be unstable against one.", "The values with spin–orbit coupling rest on a further run, with no atom moved and the spins started along c. All the others leave it out. With Pa to Cm we haven't tested the coupling's effect on the formation energy against measurement, and it can differ much between functionals and between programs.", "The hull is built from a list of measured and predicted phases of these elements, in the same method. Most of those were relaxed by a learned potential and then loosely by DFT, which in a few left the potential's cell as it was.", "In our tests the cohesive energies of 22 transition metals missed by 0.4 eV per atom on average, and a compound carries its elements' errors in proportion.", "In our tests the cohesive energies of Th to Cm missed by up to 1 eV per atom.", "The states at the Fermi level are averaged over about 0.1 eV.", "A label such as Rb1 counts that element's sites, in the structure's order.", "Our list of phases has no other structure of this formula, so none was compared.", "A partly filled 5f shell has several states in r²SCAN, and a calculation can end in one that is up to 0.1 eV per atom above the lowest, with another gap and another ranking of the magnetic orders. In our tests, r²SCAN's volumes for metals with moments on uranium ran from 4% too small to 7% too large.", "The moments on uranium are the spins alone, without the orbital moment, which opposes the spin and is usually as large or larger. The real moments on uranium, and their order, may be quite different, and in many such metals they vanish.", "Uranium has no stable isotope, so this crystal is radioactive.", "DFT can miss strong correlation in the 5f bands of uranium, so the real states at the Fermi level may be quite different.", "r²SCAN+rVV10 can give a metal moments that are too large, or that the real one lacks, and can choose the wrong order."], "caution": "Some of these results are doubtful; see the notes after them.", "values": {"formation_energy_eV_per_atom": -1.156, "energy_above_hull_meV_per_atom": 38, "cohesive_energy_eV_per_atom": 4.17, "band_gap_eV": 0.0, "states_at_fermi_level_per_eV_per_atom": 0.29, "unenhanced_sommerfeld_coefficient_mJ_per_K2_per_mol_of_atoms": 0.68, "density_g_per_cm3": 6.4, "volume_Å3_per_atom": 36.24, "magnetic_order": "antiferromagnetic", "kind_of_order_is_decided_in_this_method": false, "net_moment_μB_per_formula_unit": 0.0, "formation_energy_with_spin_orbit_eV_per_atom": -1.133, "band_gap_with_spin_orbit_eV": 0.0, "states_at_fermi_level_with_spin_orbit_per_eV_per_atom": 0.3, "dimensions_of_bonding": 3, "is_polar": false, "nearest_neighbours_Å": {"Hf–Te": 2.95, "U–Te": 3.16, "Rb–Te": 3.55}, "neighbours": {"Rb1": "6 Te (4 at 3.55 and 2 at 3.71 Å) [RbTe₆ octahedron, angles 72 to 108°]", "Rb2": "6 Te (2 at 3.55, 2 at 3.59 and 2 at 3.65 Å) [RbTe₆ octahedron, angles 71 to 106°]", "U": "6 Te at 3.16 Å [UTe₆ octahedron, angles 83 to 93°]", "Hf": "6 Te (4 at 2.95 and 2 at 2.96 Å) [HfTe₆ octahedron]", "Te1": "1 Hf at 2.96 Å, 2 U at 3.16 Å and 3 Rb (2 at 3.59 and 1 at 3.71 Å)", "Te2": "1 Hf at 2.95 Å, 2 U at 3.16 Å and 3 Rb (2 at 3.55 and 1 at 3.65 Å)"}, "lowest_mixture_of_other_formulas": [{"formula": "RbUTe2", "space_group": "R-3m", "share_of_atoms": 0.667, "formation_energy_eV_per_atom": -1.246, "structure_is_from": "Alexandria"}, {"formula": "Rb2HfTe3", "space_group": "P2_1/c", "share_of_atoms": 0.222, "formation_energy_eV_per_atom": -1.182, "structure_is_by_analogy": true}, {"formula": "RbHf2Te4", "space_group": "C2/m", "share_of_atoms": 0.065, "formation_energy_eV_per_atom": -1.056, "structure_is_from": "Alexandria"}, {"formula": "Hf3Te2", "space_group": "I4/mmm", "share_of_atoms": 0.046, "formation_energy_eV_per_atom": -0.709, "structure_is_from": "the Materials Project"}], "energy_above_that_mixture_meV_per_atom": 38}, "structure": {"cell": {"a": 7.682, "b": 13.296, "c": 8.893, "beta": 106.77}, "sites": [["Rb", "2a", 0, 0, 0], ["Rb", "4g", 0, 0.3256, 0], ["U", "4h", 0, 0.1656, 0.5], ["Hf", "2d", 0, 0.5, 0.5], ["Te", "4i", 0.2574, 0, 0.7057], ["Te", "8j", 0.2233, 0.3437, 0.7023]], "relaxed_in": "r²SCAN+rVV10", "before_relaxation": {"source": "a calculated one from the Alexandria database", "space_group": "C2/m", "cell": {"a": 7.641, "b": 13.235, "c": 9.031, "beta": 106.43}, "sites": [["Rb", "2a", 0, 0, 0], ["Rb", "4g", 0, 0.3281, 0], ["U", "4h", 0, 0.1659, 0.5], ["Hf", "2d", 0, 0.5, 0.5], ["Te", "4i", 0.2515, 0, 0.7009], ["Te", "8j", 0.2243, 0.3418, 0.6989]]}}, "notes_on_the_results": {"notes": ["Through its 6 Te, U shares edges with 3 U and 3 Hf. Through its 6 Te, Hf shares edges with 6 U. That count leaves out Rb.", "The formation energy is relative to bcc Rb, α-U, hcp Hf and trigonal Te.", "The magnetic order is undecided, since the lowest states are too close to rank with confidence."]}, "run_times": {"relaxation_and_ground_state": ["The learned potential PET-OMat, first guess at the structure, which DFT may not use (12 atoms): 12 s on 4 vCPUs (AMD EPYC).", "r²SCAN+rVV10 single point (12 atoms, 3×3×3 k-mesh, spin-polarised): 5.9 min on 4 vCPUs (AMD EPYC).", "r²SCAN+rVV10 single point, 13 runs (spin-polarised, light settings): from 27 s (12 atoms, 90 k-points) to 15 min (24 atoms, 42 k-points) on 16 vCPUs, summing to 41 min.", "r²SCAN+rVV10 relaxation, 3 runs (12 atoms, spin-polarised): from 3.0 min (245 k-points, 3 steps) to 5.8 min (100 k-points, 9 steps) on 16 vCPUs (AMD EPYC), summing to 14 min.", "r²SCAN+rVV10 relaxation, 2 runs (24 atoms, spin-polarised): 7.2 min (50 k-points, 4 steps) and 20 min (120 k-points, 3 steps) on 32 vCPUs (AMD EPYC).", "r²SCAN+rVV10 single point, 3 runs (light settings): from 38 s (12 atoms, 84 k-points) to 72 s (24 atoms, 48 k-points, spin-polarised) on 16 vCPUs, summing to 2.5 min.", "r²SCAN+rVV10 relaxation, with its SCF unconverged, 2 runs (24 atoms, spin-polarised): 2.9 min (50 k-points) and 6.7 min (120 k-points) on 16 vCPUs (AMD EPYC).", "r²SCAN+rVV10 single point with band energies, with its SCF unconverged (24 atoms, 120 k-points, bands at 99 k-points, spin-polarised): 6.6 min on 16 vCPUs (AMD EPYC).", "r²SCAN+rVV10 single point with band energies (24 atoms, 120 k-points, bands at 99 k-points, spin-polarised): 16 min on 32 vCPUs (AMD EPYC).", "r²SCAN+rVV10 single point with density of states (24 atoms, 30 k-points, 240-point k-mesh for the density of states, spin-polarised): 9.7 min on 16 vCPUs (AMD EPYC).", "r²SCAN+rVV10+SOC single point with density of states (24 atoms, 30 k-points, 240-point k-mesh for the density of states): 35 min on 16 vCPUs (AMD EPYC).", "Together these used 55 vCPU-hours."]}}